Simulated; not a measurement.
{"fragment": "Mo", "formula": "Mo", "covered_by": "CN*, 5 in the cell, or 4.5 a nm²", "face": "Mo(110)", "about": "Part of a network of reactions for the thermal atomic layer deposition of Mo on itself. The slab was cut from the crystal at rev-vdW-DF2's lattice (a = 3.149 Å), and is 6.7 Å thick, with its lowest 50% of atoms held. In rev-vdW-DF2's tests of this slab with Cl, CO and an adatom, a finer k-mesh than the energies' moved an energy of adsorption by up to 0.03 eV (1.5%), a wider cell (where the site was the same) by 0.02 eV (0.8%), and more held layers by 0.02 eV (0.9%), where the percentages are of those energies' mean size. ", "method": "Plane-wave PAW DFT in our DFT code. rev-vdW-DF2 made the structures and vibrations, from starts that learned potentials proposed, and r²SCAN+rVV10, optB88-vdW and RPBE are single points on those structures. optB88-vdW is close kin to rev-vdW-DF2, so their agreement shows little. RPBE has no dispersion, so it binds large fragments too weakly, to the slab and to each other. A star marks what is adsorbed. Energies are electronic, with no zero-point energy unless they say so. PET-MAD ran with D3 dispersion. The slab is Mo64, with its lowest 32 atoms held, in a cell of 1.12 nm² by 22.5 Å, with a dipole correction. Its k-mesh is 2×2 shifted for structures and 3×3 for energies, which are extrapolated from a Gaussian smearing of 0.2 eV. Each energy had a search for lower electronic states. rev-vdW-DF2's also tested for a magnet, and the other methods have spin only where it found one. In a bond or a structure the slab's atoms are marked (s) and the layer's (l), and z is from the slab's highest atom under the layer alone. Atoms count as bonded within 1.22 times the sum of their covalent radii plus 0.1 Å, and hollows of different stacking aren't told apart. Wavenumbers are with the slab held still, so by the reduced mass the stretch of a bond to one of its atoms is too low, by up to about half where that atom is much the lighter. The layer is held still too, so the stretch of a heavy atom's bond to one of its light atoms can be several times too low. The layer's copies are spectators, and whatever the equation names is added to them. Every structure has that same count, which stay whole on the slab but are arranged anew, and its energy is taken against the layer alone, as its own search arranged it, which needn't be the lowest way. What is added can squeeze the spectators into the rest of a small cell, which can cost more than on a wide face at this coverage. Only a metal atom that is added, bare or in a complex, may bond to spectators, and not if one of its ligands is their like. Any other bond to one counts as another species, and so as another step. Whether such a layer would form, or last at a process's temperature, isn't tested here.", "the_layer_alone_in_rev-vdW-DF2": {"copies_by_their_bonds": {"C to 3 Mo; N to 3 Mo": 5}}, "known_errors": ["Against 9 binding energies of H, O and small molecules on Ru, Rh and Ir, derived from measurements, the mean absolute error was 0.33 eV (29% of the mean size) in rev-vdW-DF2, 0.49 (43%) in r²SCAN+rVV10, 0.33 (29%) in optB88-vdW and 0.29 (25%) in RPBE. In rev-vdW-DF2, all of them were too strong. RPBE's error is mostly that of NH₃ and two alkanes, which it binds too weakly or not at all. In rev-vdW-DF2, 7 differences between them of over 0.2 eV (0.61 on average) were 25% off, and 100% had the right sign. So rev-vdW-DF2 missed our pass mark (0.2 eV and 25%, with differences under 50% off and 85% right in sign). Trends between faces are barely tested. No measured case had a halogen, a precursor or a large ligand, or was on Mo or a compound.", "That check is of clean faces. Among spectators only two values were checked, water's binding among O on Ru and CO's barrier to burning among O on Rh (with 0.44 of a layer, against the measured 0.5), and the mean absolute error was 0.18 eV (20% of the mean size) in rev-vdW-DF2, 0.33 (37%) in r²SCAN+rVV10, 0.18 (21%) in optB88-vdW and 0.27 (30%) in RPBE. These are too few for a pass.", "A lower arrangement may exist. A fragment that is no step's reactant has seldom had such a start.", "Of 161 random states and tops on covered faces, a search twice as long from another seed found one lower by over 0.1 eV for 29 (18%), by 1.12 eV at most, and only a higher one for 25. It found one for 1 of the 2 that had none.", "In 14 random cases with no spin in the narrower cells, VASP's r²SCAN+rVV10 gave the saddles' heights over their two ends within 0.008 eV of this program's on average (1.0% of their mean size), and 0.04 eV at worst."], "search": "The learned potential PET-MAD relaxed 72 starts, and then 32 changes to the lowest. Some were set aside, as a spectator broke up (1 start). Another learned potential relaxed the lowest again. DFT relaxed 3 of the proposed structures.", "reaction": "Mo(solid) → Mo*", "its_energy_eV": {"covered": {"rev-vdW-DF2": 0.48, "r²SCAN+rVV10": 0.56, "optB88-vdW": 0.43, "RPBE": 0.47, "range": "0.13 eV, 27% of their mean size (0.13 eV without RPBE)", "signs": "agree"}, "clean": {"rev-vdW-DF2": 1.12, "r²SCAN+rVV10": 1.18, "optB88-vdW": 1.03, "RPBE": 0.99}}, "rise_from_the_clean_face_eV": {"rev-vdW-DF2": -0.64, "r²SCAN+rVV10": -0.62, "optB88-vdW": -0.6, "RPBE": -0.52, "range": "0.12 eV, 20% of their mean size (0.04 eV without RPBE)", "signs": "agree"}, "in_rev-vdW-DF2": {"bonded": "Mo to 4 Mo; Mo to a spectator's C; Mo to a spectator's N", "bonded_on_the_clean_face": "Mo to 4 Mo", "bonds_to_the_slab_Å": {"Mo1–Mo(s)": [2.46, 2.52, 2.85, 2.96]}, "bader_charge_e": 0.63, "work_function_eV": {"the_layer_alone": 5.12, "with_it": 4.76}, "wavenumbers_cm-1": "152 227 257", "to_the_nearest_spectators_Å": ["Mo1–C(l) 2.03", "Mo1–N(l) 2.04", "Mo1–N(l) 4.85"], "structure_Å": "Mo1 0.00 0.00 1.64; Mo(s) -1.00 -1.17 -0.28; Mo(s) -1.90 1.33 -0.20; Mo(s) 1.84 -1.12 -0.24; Mo(s) 0.93 1.39 -0.25; C(l) 0.68 -1.91 1.45; N(l) -0.60 1.94 1.48; N(l) -1.41 -4.62 1.25"}, "run_times": ["a search for a fragment's layers with the learned potential PET-MAD (82 atoms): 533 s on 16 vCPUs (AMD EPYC).", "anneals by molecular dynamics, and relaxations with a learned potential, and not DFT (74 atoms): 104 s on one shared H100.", "relaxations with a learned potential, and not DFT, 2 runs (74 to 75 atoms): 1 s each on one shared H100.", "rev-vdW-DF2 relaxation of a slab in our DFT code, 7 runs (74 to 75 atoms): 49 to 122 s each on 16 vCPUs (AMD EPYC).", "rev-vdW-DF2 single point on a slab in our DFT code, with a search for lower electronic states, 3 runs (74 to 75 atoms): 39 to 299 s each on 16 vCPUs (AMD EPYC).", "a search for a fragment's poses with the learned potential PET-MAD (65 atoms): 32 s on 16 vCPUs (AMD EPYC).", "a search for a fragment's poses among spectators with the learned potential PET-MAD (75 atoms): 214 s on 16 vCPUs (Intel Xeon).", "r²SCAN+rVV10 single point on a slab in our DFT code, with a search for lower electronic states, 2 runs (74 to 75 atoms): 139 to 158 s each on 16 vCPUs (AMD EPYC).", "optB88-vdW single point on a slab in our DFT code, with a search for lower electronic states, 2 runs (74 to 75 atoms): 76 to 177 s each on 16 vCPUs (AMD EPYC, Intel Xeon).", "RPBE single point on a slab in our DFT code, with a search for lower electronic states, 2 runs (74 to 75 atoms): 30 to 33 s each on 16 vCPUs (AMD EPYC).", "rev-vdW-DF2 force constants of an adsorbate by finite differences in our DFT code (75 atoms): 186 s on 16 vCPUs (Intel Xeon)."]}